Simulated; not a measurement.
{"formula": "Sr2Pd3Sb3", "space_group": "Immm", "property": "optical response and colour of a metal", "method": {"name": "r²SCAN+rVV10", "program": "dft", "known_error": "In our tests on 21 metals, its reflectance near 633 nm missed the measured one by 4 percentage points in the median, but by 19 to 28 in copper, TiN and AuAl₂, and in an earlier test by 38 in VN."}, "notes": ["The spectrum is that of independent particles, without local fields or spin–orbit coupling. The free electrons' damping isn't calculated, but taken as 0.1 eV. The transitions between bands are smeared by 0.1 eV, and their lifetimes, which would smooth peaks and dips, are left out.", "A reflectance is a flat surface's at normal incidence, and the colour is that of its mirror reflection in daylight. They and ε are means over polarisations. The film is free-standing and has that mean ε, and the sunlight is AM1.5G. The sphere is far smaller than the wavelength, and a value for a range is a mean over photon energy. The dip is the lowest clear local minimum from 390 to 750 nm, and its place is only rough.", "The lowest plasmon is taken as the first energy at which ε₁ rises through zero with an ε₂ under 2, or under 5 if that zero is sharp. The strongest peak of energy loss can lie far higher. Over 8 eV ε₁ often grazes zero, so the plasmon can be many eV wide, and another zero could have counted. Its energy hasn't been tested against measurement."], "structure": {"cell": {"a": 4.497, "b": 4.615, "c": 37.927}, "sites": [["Sr", "4i", 0, 0, 0.1767], ["Sr", "4j", 0.5, 0, 0.4305], ["Pd", "2a", 0, 0, 0], ["Pd", "2c", 0.5, 0.5, 0], ["Pd", "4j", 0.5, 0, 0.1088], ["Pd", "4j", 0.5, 0, 0.2484], ["Sb", "4i", 0, 0, 0.2857], ["Sb", "4i", 0, 0, 0.3614], ["Sb", "4j", 0.5, 0, 0.0402]], "relaxed_in": "r²SCAN+rVV10", "starting_structure": "a calculated one, made by putting other elements into a structure from the Materials Project or the Crystallography Open Database and relaxing it with the learned potential PET-OMat"}, "values": {"unscreened_plasma_energy_of_free_electrons_eV": 3.44, "least_unscreened_plasma_energy_over_polarisations_eV": 2.91, "polarisation_of_plasmon_and_onset": "along b", "lowest_plasmon_eV": 12.77, "interband_onset_eV": null, "reflectance_percent": {"450 nm": 43, "550 nm": 39, "633 nm": 42, "650 nm": 42}, "permittivity_at_633_nm": {"ε1": 0.81, "ε2": 11}, "dip_in_reflectance": {"wavelength_nm": 550, "reflectance_percent": 39}, "interband_ε2": {"0.5 eV": 33, "0.75 eV": 25, "1 eV": 17, "1.25 eV": 15, "1.5 eV": 14, "2 eV": 11, "3 eV": 9.4, "5 eV": 6.6}, "colour_CIELAB": {"L*": 69, "a*": 3, "b*": -2, "C*": 4}, "sunlight_absorbed_by_an_opaque_piece_percent": 53, "daylight_through_a_10_nm_film_percent": 41, "width_of_hyperbolic_range_eV": 0.0, "absorption_of_a_small_sphere_in_water_um2_per_um3": {"400 to 700 nm": 19, "700 to 1350 nm": 9.2}, "mean_interband_ε2_from_800_to_2500_nm": 19}, "ground_state": {"method": "r²SCAN+rVV10", "program": "dft", "energy_above_hull_meV_per_atom": 7, "magnetic_order": "none"}, "notes_on_the_results": {"notes": ["The free electrons' plasma energy is 3.44 eV (3.5 along a, 3.8 along b and 2.9 along c). The plasmon is given for light polarised along b, where the crystal conducts best. That polarisation's ε₁ first rises through zero at 1.12 eV, but with an ε₂ of 13 that is too damped to count as a plasmon. The lowest zero that is sharp, or has little loss, is the plasmon at 12.77 eV.", "For light polarised along b, the ε₂ of the transitions between bands is already over 1 at 0.3 eV, the lowest energy that is looked at, so no onset is given. A clear window, in which it stays under 1 just above the plasmon, is looked for only where the plasmon lies under 5 eV.", "At 633 nm, by axis, ε is 5.4 + 6.9i along a, 2.2 + 11i along b and −5.1 + 15i along c. Depending on the polarisation, it reflects 30% along a, 40% along b and 57% along c, a contrast of 27 points.", "The absorption of a small sphere of it in water has no strong, clear peak between 0.5 and 5 eV, but rises to 55 μm² per μm³ by 5 eV. The sphere's plasmon needs ε₁ near −3.5 and a small ε₂.", "From 5.12 eV to 7.81 eV, ε₁ is negative for one polarisation and positive for another, and that is the widest of several such stretches. But to count as hyperbolic it has to be larger in size than ε₂ in both, and no such range is 0.05 eV wide. Within that stretch it comes nearest at 6.48 eV, where ε is 0.76 + 5.1i along a, −0.27 + 4.7i along b and −0.80 + 5.1i along c."]}, "run_times": {"this_property": ["r²SCAN+rVV10 single point with independent-particle optics (16 atoms, 160 k-points, 80-point k-mesh for the optics, 280 bands, k·p interpolation between the k-points): 88 s on 16 vCPUs (AMD EPYC)."]}}